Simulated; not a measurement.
{"formula": "C8H8CuN14O4", "space_group": "P2_1/c", "property": "refractive index and optical absorption", "method": {"name": "r²SCAN+rVV10 by independent particles, moved to HSE06's gap, without excitons, local fields, phonons or spin–orbit coupling", "program": "dft", "known_error": "We have no test on magnets, and in our tests on 54 other crystals with direct gaps over 1.2 eV, it missed the refractive index measured below the gap by 3% on average."}, "notes": ["The onsets share the error of HSE06's gap. In our tests on nine magnetic oxides of copper, HSE06's gap was always wider than the measured one, by 1.4 eV on average.", "Coordinates of k are in the reciprocal axes of the conventional cell.", "The remaining notes are on the crystal's structure and ground state.", "r²SCAN binds monovalent Cu in oxides too weakly against divalent Cu and the metal, by about 0.1 eV for each Cu atom in our test against measurement. So it makes Cu₂O unstable against CuO and Cu, though the real one is stable.", "Without a U, the gap in r²SCAN+rVV10 of a compound with moments on an open d shell can be several times too narrow.", "r²SCAN+rVV10 can choose the wrong magnetic order, or give one to a crystal that really has none."], "caution": "Some of these results are doubtful; see the notes after them.", "structure": {"cell": {"a": 6.098, "b": 13.949, "c": 8.56, "beta": 102.18}, "sites": [["Cu", "2a", 0, 0, 0], ["C", "4e", 0.0596, 0.2003, 0.9999], ["C", "4e", 0.1208, 0.6852, 0.4175], ["C", "4e", 0.238, 0.51, 0.8965], ["C", "4e", 0.3489, 0.5942, 0.3319], ["O", "4e", 0.2337, 0.0287, 0.2681], ["O", "4e", 0.2401, 0.0361, 0.5305], ["N", "4e", 0.1321, 0.1207, 0.9387], ["N", "4e", 0.172, 0.224, 0.4656], ["N", "4e", 0.1887, 0.5921, 0.4145], ["N", "4e", 0.2317, 0.7442, 0.3423], ["N", "4e", 0.2915, 0.1476, 0.864], ["N", "4e", 0.3145, 0.2403, 0.8799], ["N", "4e", 0.3753, 0.6846, 0.2886], ["H", "4e", 0.2164, 0.1074, 0.5089], ["H", "4e", 0.2426, 0.5882, 0.9115], ["H", "4e", 0.444, 0.5341, 0.3031], ["H", "4e", 0.4902, 0.7106, 0.2239]], "relaxed_in": "r²SCAN+rVV10", "starting_structure": "a measured one from the Crystallography Open Database"}, "values": {"refractive_index_at_long_wavelengths": 1.68, "electronic_permittivity": 2.82, "refractive_index_at_589_nm": 1.7, "refractive_index_at_589_nm_by_polarisation": {"at 49° from c": 1.48, "along b": 1.76, "at 37° from a": 1.85}, "birefringence_at_long_wavelengths": 0.353, "birefringence_at_589_nm": 0.373, "abbe_number": 46, "onset_of_direct_absorption_at_1_per_μm_eV": 4.4, "onset_above_band_gap_eV": 0.01, "onset_of_direct_absorption_at_10_per_μm_eV": 6.64, "direct_absorption_at_589_nm_per_μm": 0, "efficiency_of_an_ideal_solar_cell_0.5_μm_thick_by_direct_absorption_percent": 0.0}, "ground_state": {"method": "r²SCAN+rVV10", "program": "dft", "energy_above_hull_meV_per_atom": 261, "magnetic_order": "antiferromagnetic", "kind_of_order_is_decided_in_this_method": false}, "notes_on_the_results": {"notes": ["Every transition is moved up by 2.37 eV, which makes the least direct gap 4.40 eV, as in HSE06. That is also its band gap.", "The transition across r²SCAN+rVV10's least direct gap, at the zone-boundary point k = (0.5, 0.5, −0.5), is forbidden or nearly so: its Kane energy 2|p|²/m is under 0.01 eV. The first transition at that point whose mean Kane energy is 1 eV or more lies 2.53 eV higher.", "Some polarisation reaches 1 per μm at 4.40 eV, but from 4.45 to 5.02 eV none does, and only at 6.21 eV do they all. The first polarisation lies at 31° from a and the last at 4° from a, 27° apart. In between, the strongest absorption falls back to 0.00 per μm, at 4.78 eV.", "Up to 11 eV, the mean ε₂, smoothed by 0.1 eV, has peaks of 4.9 at 7.0 eV and 2.8 at 9.3 eV.", "The shift exceeds the gap that it corrects, so the strength of the absorption near the edge is uncertain. Where that absorption is strong, the index is uncertain too, even at long wavelengths. In a magnet one shift for all transitions is crude, and those within an ion's own shell, which colour many such crystals, are missing. Local fields, which are strong in a molecule or a molecular ion, would lower the index most along its bonds, and can halve the birefringence, though they hardly changed a carbonate's.", "A weaker band lies below the main absorption, and the onset at 1 per μm may be either's.", "The remaining notes are on the crystal's structure and ground state.", "Its volume ends 6% smaller than in the measured structure from which it began. The calculation leaves out thermal and zero-point expansion.", "The magnetic order is undecided, since the lowest states are too close to rank with confidence.", "The gap depends on the order: in r²SCAN+rVV10 and on the same k-points, another state, with a net moment of 1.0 μB per formula unit, has a gap that is 0.08 eV narrower."]}, "run_times": {"this_property": ["HSE06 single point with band energies (70 atoms, 12 k-points, bands at 7 k-points, spin-polarised): 54 s on 32 vCPUs (AMD EPYC).", "r²SCAN+rVV10 single point with independent-particle optics (70 atoms, 72 k-points, 36-point k-mesh for the optics, 324 bands, k·p interpolation between the k-points, spin-polarised): 5.2 min on 16 vCPUs (Intel Xeon).", "r²SCAN+rVV10 single point with independent-particle optics (70 atoms, 72 k-points, 1 k-point for the optics, 91 empty bands, spin-polarised): 4.8 min on 16 vCPUs (Intel Xeon).", "Together these used 3.1 vCPU-hours."]}}